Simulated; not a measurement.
{"formula": "LiCo(SO4)(OH)", "space_group": "P2_1/c", "property": "refractive index and optical absorption", "method": {"name": "r²SCAN+U by independent particles, moved to HSE06's gap, without excitons, local fields, phonons or spin–orbit coupling", "program": "dft", "known_error": "We have no test on magnets, and in our tests on 54 other crystals with direct gaps over 1.2 eV, it missed the refractive index measured below the gap by 3% on average."}, "notes": ["In a magnet one shift for all transitions is crude, and those within an ion's own shell, which colour many such crystals, are missing.", "The onsets share the error of HSE06's gap. In our tests on 44 magnetic insulators of 3d metals, HSE06 missed the measured gap, mostly an edge of absorption, by 0.7 eV on average, and was usually too wide.", "Coordinates of k are in the reciprocal axes of the conventional cell.", "The remaining notes are on the crystal's structure and ground state.", "In our tests on oxides, the gap in r²SCAN with a U missed measured ones by 0.5 eV on average, and was about as often too wide as too narrow.", "r²SCAN+U can choose the wrong magnetic order, or give one to a crystal that really has none."], "values": {"refractive_index_at_long_wavelengths": 1.66, "electronic_permittivity": 2.75, "refractive_index_at_589_nm": 1.67, "refractive_index_at_589_nm_by_polarisation": {"nearly perpendicular to the ab plane": 1.67, "at 5° from a": 1.67, "along b": 1.68}, "birefringence_at_long_wavelengths": 0.012, "birefringence_at_589_nm": 0.013, "abbe_number": 63, "onset_of_direct_absorption_at_1_per_μm_eV": 4.81, "onset_above_band_gap_eV": 0.02, "onset_of_direct_absorption_at_10_per_μm_eV": 7.29, "direct_absorption_at_589_nm_per_μm": 0, "efficiency_of_an_ideal_solar_cell_0.5_μm_thick_by_direct_absorption_percent": 0.0}, "structure": {"cell": {"a": 9.639, "b": 5.414, "c": 7.329, "beta": 110.01}, "sites": [["Li", "4e", 0.0814, 0.0649, 0.3184], ["Co", "4e", 0.4448, 0.2355, 0.377], ["H", "4e", 0.3328, 0.4984, 0.0974], ["S", "4e", 0.2102, 0.5608, 0.5128], ["O", "4e", 0.0942, 0.0815, 0.866], ["O", "4e", 0.1617, 0.6828, 0.0168], ["O", "4e", 0.2404, 0.0551, 0.206], ["O", "4e", 0.349, 0.556, 0.4639], ["O", "4e", 0.4323, 0.0681, 0.6305]], "relaxed_in": "r²SCAN+U (U = 2.3 eV on Co)", "starting_structure": "a measured one from the Crystallography Open Database"}, "ground_state": {"method": "r²SCAN+U", "program": "dft", "energy_above_hull_meV_per_atom": 0, "magnetic_order": "antiferromagnetic"}, "notes_on_the_results": {"notes": ["Every transition is moved up by 1.21 eV, which makes the least direct gap 4.80 eV, as in HSE06. That is also its band gap, to within 0.02 eV.", "The transition across r²SCAN+U's least direct gap, at a point near k = (0.33, 0.4, −0.11), is weak: its Kane energy 2|p|²/m is 0.01 eV, as a mean over polarisations. No transition at that point up to 3.0 eV higher has a mean Kane energy of 1 eV.", "Some polarisation reaches 1 per μm at 4.80 eV, and at 5.20 eV all of them do, a spread of 0.40 eV. The first polarisation lies along b and the last at 41° from a, 90° apart.", "Up to 12 eV, the mean ε₂, smoothed, has peaks of 0.27 at 5.7 eV, 0.41 at 6.6 eV and 0.96 at 8.4 eV."]}, "run_times": {"this_property": ["HSE06 single point with band energies (36 atoms, 18 k-points, bands at 9 k-points, spin-polarised): 4.7 min on 16 vCPUs (AMD EPYC).", "r²SCAN+U single point with independent-particle optics, 2 runs (36 atoms, 100 k-points, spin-polarised): 2.8 min (1 k-point for the optics, 75 empty bands) and 19 min (108 empty bands) on 16 vCPUs (AMD EPYC).", "Together these used 7.0 vCPU-hours."]}}